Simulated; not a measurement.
{"property": "binding of a point defect to a dislocation", "host": "GaP", "host_structure": "zinc-blende", "dislocation": "30° Shockley partial", "burgers_vector": "1/6⟨112⟩, 2.23 Å long", "line": "⟨110⟩", "glide_plane": "{111}", "core": "P core", "form": "glide set, with its core atoms paired along the line", "defect": "Al in place of Ga", "series": ["Substitutes for Ga, and its vacancy, at the 30° Shockley partial (P core) in GaP, by defect", "Al in place of Ga at the dislocations of GaP, by dislocation"], "definition": "The defect's energy in the perfect crystal less that at its best place found at the core, each over the same cell without it, so that a positive value means attraction. The defect is defined by the atoms added and removed, and may take any shape. The main value has the Fermi level at the middle of each method's own gap, and on each side the charge that HSE06 makes stable there, among those found. The cores' own bands keep their filling.", "cell": "A periodic cell of 576 atoms, 15.4 Å long along the line, has two straight dislocations of opposite sign, joined by a ribbon of intrinsic stacking fault. Each lies 19 Å from the nearest other, and the cell was strained to cancel its mean stress, except along the line. The two cores are chemically unlike, and can carry opposite charges, which shifts each one's electrostatic potential. One dislocation takes the defect.", "method": "Plane-wave PAW DFT in our DFT code, at 0 K, with no vibrations or spin–orbit coupling. Every run has a cutoff of 330 eV (the middle of its fade, and below the program's default for many elements) and Gaussian smearing of 0.01 eV. r²SCAN relaxed the structures, at its own lattice. The values in HSE06 and a dielectric-dependent r²SCAN hybrid (10.7% exact exchange, which is 1/ε∞ in r²SCAN) are single points on those. Each supercell's energy follows our DFT code's search for lower electronic states, magnetic ones included. The reference is a perfect supercell of 576 atoms with the same length along the line. Forces are under 0.02 eV/Å, at the k-point (¼, ¼, ¼). Charged cells have Kumagai and Oba's correction, with r²SCAN's static permittivity (a mean of 11.4), and the two cells are aligned by the potential at the atoms farthest from the cores. A charge counts only where our own test finds its carriers bound to the defect, and not spread through the cell or along a core. A carrier that only a hybrid's own relaxation would trap is missed.", "search": "At the core the learned potential PET-MAD made 67 relaxations, from unlike sites and from random leaps. At each charge of the main search another learned potential relaxed 47 starts. DFT relaxed 19 structures: the lowest of those and some sites picked for their strain or bonding, and at other charges its own lowest and some with a bond opened. The perfect crystal was searched likewise, with 3 in DFT.", "known_errors": "This kind of calculation missed its small check against measurements. In Si, r²SCAN binds neutral O 44% and neutral B 90% more strongly than measured, and neutral Au 53% more weakly, though measurements average over sites. A weaker check of sites, mostly against images of nitride alloys, passed with 9 of 10: in eight cases in GaN, AlN and diamond (four from one experiment) r²SCAN puts the solute on the observed side of the core, as its size alone would, and in GaN it picks the dislocation that gathers more Al, but not the one that gathers more Mg. Binding energies in other hosts, and the charge levels, are unchecked. In 15 repeats, a cell with 1.8 times the atoms changed r²SCAN's binding by 0.025 eV (3%) on average, and by up to 0.08 eV (20%) for a charged dopant in GaAs. In 5, a longer line changed it by 0.016 eV (1%) on average. In 29 random cases, two searches from different seeds, one twice as wide and neither with exchanges of atoms, gave main values within 0.05 eV in 25. For a vacancy and an interstitial in SiC they differed by 0.6 and 0.7 eV (19 and 66%). In 6 cases the energy at some charge differed by over 0.1 eV, so the other charges and the levels are less sure. On 67 bindings in 14 semiconductors, r²SCAN in VASP differed by 0.024 eV (2%) on average, and at most by 0.18 eV (43%), for Cu in InP. That leaves out five in which VASP ended in another spin state, and those in which it gave no value. In 58 tests of r²SCAN, PBEsol and RPBE on small cells, these settings gave forces within 0.5% of those at 600 eV with the default cores.", "charge": {"at_the_core": 0, "in_the_perfect_crystal": 0}, "binding_energy_eV": {"r²SCAN": 0.03, "HSE06": 0.02, "dielectric-dependent r²SCAN hybrid": 0.04}, "by_charge": {"+2": {"r²SCAN at the core": "changes the other dislocation's bonds, probably by passing carriers to it", "r²SCAN in the perfect crystal": "leaves holes in a band"}, "0": {"r²SCAN at the core": "4 P at 2.34–2.46 Å, 0.0 μB", "r²SCAN in the perfect crystal": "4 P at 2.36 Å, 0.0 μB", "binding_eV": {"r²SCAN": 0.03, "HSE06": 0.02}}, "−2": {"r²SCAN at the core": "4 P at 2.34–2.45 Å, 0.0 μB, but not stable while the clean core is neutral, so the core itself may hold these carriers", "r²SCAN in the perfect crystal": "leaves electrons in a band"}}, "charge_levels": {"about": "Transitions between the charges that count, in eV above the perfect crystal's valence edge, so with no shallow, hydrogen-like ones. HSE06 has only the charges that r²SCAN makes stable, or nearly so, in or near its gap, at the core or in the crystal. The core's are given only within the window in which the clean core stays neutral, as judged by the clean array's bands and by opening a bond to trap two carriers.", "r²SCAN": {"crystal's_gap": 1.85, "in_the_perfect_crystal": "none found", "window": [0.29, 1.0], "at_the_core": "none found", "binding_eV_with_the_Fermi_level_at_the_window's_ends": [0.03, 0.05]}, "HSE06": {"crystal's_gap": 2.23, "in_the_perfect_crystal": "none found", "window": [0.36, 1.34], "at_the_core": "none found", "binding_eV_with_the_Fermi_level_at_the_window's_ends": [0.02, 0.05]}}, "by_place": {"about": "r²SCAN's binding at each unlike place that it relaxed, with the charge 0 there and in the perfect crystal. It leaves out 1 where the defect didn't hold that charge or the other dislocation changed, which may be lower.", "columns": ["x from the core's middle (Å)", "y", "the clean site's volume (% over the crystal's)", "nearest atoms", "binding (eV)"], "rows": [[0.4, 3.3, 5.7, "4 P at 2.34–2.46 Å", 0.03], [0.4, 3.3, 3.7, "4 P at 2.33–2.46 Å", 0.03], [-3.0, 3.3, 0.5, "4 P at 2.37–2.39 Å", 0.02], [1.8, 0.2, 9.5, "4 P at 2.37–2.45 Å", 0.02], [-8.6, 9.7, 0.2, "4 P at 2.36–2.37 Å", 0.0, "between the dislocations"], [0.9, -6.2, -2.9, "4 P at 2.32–2.35 Å", -0.01], [1.9, 0.2, -0.3, "4 P at 2.34–2.39 Å", -0.02]]}, "structures_in_r²SCAN": {"about": "Of the main states. Atoms are given in Å from the guest, with z along the line, and at the core y normal to {111}. The crystal's nearest neighbours are 2.36 Å apart. A Löwdin charge depends on its basis, and suits only a comparison of the two places.", "clean_core": {"period_ang": 7.71, "in_7.71_ang_of_line": {"rings_of_3_4_5_or_7_atoms": {"5": 3}, "atoms_without_their_four_usual_neighbours": {"P bonded to 3 Ga and 1 P": 2}}, "shortest_and_longest_bonds_ang": {"Ga–P": [2.31, 2.46], "P–P": [2.26, 2.26]}, "least_and_greatest_bond_angle_deg": [90, 126]}, "at_the_core": {"ang_from_the_core's_middle": 3.3, "side": "away from the extra half-plane (stretched)", "clean_site's_Voronoi_volume_percent_over_the_crystal's": 5.7, "clean_site's_neighbours": {"P": 4}, "nearest_atoms": "4 P at 2.34–2.46 Å", "ang_off_its_site": 0.01, "host_atoms_that_moved_over_0.3_bonds": 0, "Lowdin_charge_e": 0.42, "moment_added_to_the_cell_muB": 0.0, "atoms": ["Al 0.00 0.00 0.00", "P 1.21 -0.74 -1.86", "P 0.00 2.39 -0.03", "P -2.28 -0.73 -0.36", "P 1.17 -0.77 2.02", "Ga 1.53 -3.06 -1.49", "Ga -3.43 0.09 1.57", "Ga -0.02 0.03 -3.85", "Ga 3.44 0.09 -1.75", "Ga -0.02 0.03 3.86", "Ga -1.13 3.23 1.86", "Ga 2.24 3.23 0.07", "Ga -1.14 3.23 -1.99", "Ga 3.42 0.07 2.11", "Ga -2.57 -3.05 -0.86", "Ga -3.45 0.10 -2.27", "Ga 1.40 -3.08 2.56"]}, "in_the_perfect_crystal": {"nearest_atoms": "4 P at 2.36 Å", "ang_off_its_site": 0.0, "host_atoms_that_moved_over_0.3_bonds": 0, "Lowdin_charge_e": 0.41, "moment_added_to_the_cell_muB": 0.0, "relaxation_volume_from_the_cell's_pressure_ang3": 0.7, "atoms": ["Al 0.00 0.00 0.00", "P 1.11 -0.79 -1.93", "P 0.00 2.36 0.00", "P -2.23 -0.79 0.00", "P 1.11 -0.79 1.93", "Ga 0.00 0.00 -3.86", "Ga 3.34 0.00 -1.93", "Ga 3.34 0.00 1.93", "Ga 0.00 0.00 3.86", "Ga 1.11 -3.15 -1.93", "Ga 1.11 -3.15 1.93", "Ga 2.23 3.15 0.00", "Ga -3.34 0.00 -1.93", "Ga -2.23 -3.15 0.00", "Ga -3.34 0.00 1.93", "Ga -1.11 3.15 -1.93", "Ga -1.11 3.15 1.93"]}}, "run_times": ["r²SCAN relaxation of the host alone in the dipole's cell, with a search for lower electronic states, in our DFT code (576 atoms): 46 s on one H200.", "a search of a defect's sites and shapes, with the learned potential PET-MAD, 2 runs (576 atoms): 191 to 215 s each on 16 vCPUs (AMD EPYC, Intel Xeon).", "r²SCAN relaxation of the defect in the dipole's cell, with a search for lower electronic states, in our DFT code, 19 runs (576 atoms): 41 to 244 s each on one H100.", "relaxations with a learned potential, and not DFT, 6 runs (576 atoms): 4 to 6 s each on one shared H100.", "r²SCAN relaxation of the host after the guest has left, in the dipole's cell, with a search for lower electronic states, in our DFT code, 2 runs (576 atoms): 65 to 70 s each on one H100.", "HSE06 single point of the defect in the dipole's cell, with a search for lower electronic states, in our DFT code, 2 runs (576 atoms): 87 to 90 s each on one H100.", "HSE06 single point of the host alone in the dipole's cell, with a search for lower electronic states, in our DFT code (576 atoms): 86 s on one H100.", "r²SCAN relaxation of carriers that the clean core traps, in the dipole's cell, with a search for lower electronic states, in our DFT code, 2 runs (576 atoms): 45 to 58 s each on one H200.", "HSE06 single point of carriers that the clean core traps, in the dipole's cell, with a search for lower electronic states, in our DFT code (576 atoms): 82 s on one H200.", "dielectric-dependent r²SCAN hybrid single point of the defect in the dipole's cell, with a search for lower electronic states, in our DFT code (576 atoms): 134 s on one H100.", "dielectric-dependent r²SCAN hybrid single point of the host alone in the dipole's cell, with a search for lower electronic states, in our DFT code (576 atoms): 116 s on one H200.", "r²SCAN relaxation of the host alone in the perfect supercell, with a search for lower electronic states, in our DFT code (576 atoms): 35 s on one H200.", "r²SCAN relaxation of the defect in the perfect supercell, with a search for lower electronic states, in our DFT code, 3 runs (576 atoms): 40 to 53 s each on one H100.", "HSE06 single point of the defect in the perfect supercell, with a search for lower electronic states, in our DFT code (576 atoms): 91 s on one H100.", "HSE06 single point of the host alone in the perfect supercell, with a search for lower electronic states, in our DFT code (576 atoms): 79 s on one H200.", "dielectric-dependent r²SCAN hybrid single point of the defect in the perfect supercell, with a search for lower electronic states, in our DFT code (576 atoms): 123 s on one H100.", "dielectric-dependent r²SCAN hybrid single point of the host alone in the perfect supercell, with a search for lower electronic states, in our DFT code (576 atoms): 112 s on one H200."]}